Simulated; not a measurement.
{"formula": "BaZrS3", "space_group": "Pnma", "property": "band gap", "method": {"name": "HSE06, without phonons or spin–orbit coupling, but for the values that name the coupling", "program": "dft", "known_error": "In our tests on 150 semiconductors to which it gave 1 to 4 eV, HSE06 missed the measured gap by 0.3 eV on average, and was up to about 1 eV too narrow in ionic ones."}, "values": {"band_gap_eV": 1.8, "gap_type": "direct", "valence_top_at": "Γ", "conduction_bottom_at": "Γ", "least_direct_gap_eV": 1.8, "band_gap_with_spin_orbit_eV": 1.76}, "measured": ["The measured band gap is 1.92 eV, at room temperature, by photoluminescence, on a single crystal, taken here to be of the form with space group Pnma (Nielsen et al., arXiv:2503.16180, 2025).", "A measured gap includes the effects of vibrations and of spin–orbit coupling, which usually narrow it, and an optical one is lower again by the exciton's binding. Where the gap is indirect, a value that isn't said to be direct or indirect may be the lowest direct gap.", "Measured: band gap 1.88 eV (powder, diffuse reflectance).", "Measured: band gap 1.78 eV (powder, diffuse reflectance).", "Measured: band gap 1.92 eV (single crystal, 295 K, band-to-band photoluminescence).", "Measured: band gap 1.73 eV (perovskite, direct, UV-Vis and photoluminescence)."], "structure": {"cell": {"a": 7.098, "b": 9.993, "c": 7.012}, "sites": [["Ba", "4c", 0.0464, 0.25, 0.4902], ["Zr", "4a", 0, 0, 0], ["S", "4c", 0.4951, 0.25, 0.5629], ["S", "8d", 0.2108, 0.5328, 0.7108]], "relaxed_in": "r²SCAN+rVV10", "starting_structure": "a calculated one from the Materials Project"}, "ground_state": {"method": "r²SCAN+rVV10", "program": "dft", "energy_above_hull_meV_per_atom": 0, "band_gap_eV": 1.33, "magnetic_order": "none"}, "notes_on_the_results": {"notes": ["The gap with spin–orbit coupling is HSE06's, less the 0.04 eV that the coupling takes from the gap in r²SCAN on this structure."]}, "run_times": {"this_property": ["HSE06 single point with band energies (20 atoms, 32 k-points, bands at 4 k-points): 2.1 min on 32 vCPUs (AMD EPYC).", "r²SCAN single point, 2 runs (20 atoms): 12 s (90 k-points) and 28 s (24 k-points) on 4 vCPUs.", "r²SCAN single point with band energies, 2 runs (20 atoms, 24 k-points): 15 s (bands at 10 k-points) and 36 s (bands at 57 k-points) on 4 vCPUs (Intel Xeon 6975P-C).", "r²SCAN single point with band energies (20 atoms, 24 k-points, bands at 26 k-points): 7 s on 16 vCPUs (AMD EPYC).", "r²SCAN+SOC single point with band energies (20 atoms, 24 k-points, with a search for the band edges): 8.0 min on 16 vCPUs (AMD EPYC).", "Together these used 3.4 vCPU-hours.", "Of these, the runs added for a study of the band edges with spin–orbit coupling used 2.3 vCPU-hours."]}}